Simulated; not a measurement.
{"formula": "Cs2TcI4Br2", "space_group": "C2/m", "property": "band gap", "method": {"name": "HSE06, without phonons or spin–orbit coupling", "program": "dft", "known_error": "In our one test on a magnet of a 4d or 5d metal HSE06's gap was about 2 eV wider than the measured one, and in 44 magnetic insulators of 3d metals it missed by 0.7 eV on average."}, "notes": ["Whether the gap is direct is judged in the zone of the magnetic cell, which is twice as large as the crystal's primitive cell and folds its bands.", "Spin–orbit coupling, which is left out, may change this gap.", "The remaining notes are on the crystal's structure and ground state.", "r²SCAN+rVV10 can choose the wrong magnetic order, or give one to a crystal that really has none."], "values": {"band_gap_eV": 1.86, "gap_type": "indirect, but nearly direct", "least_direct_gap_eV": 1.89, "band_gap_with_spin_orbit_eV": null}, "structure": {"cell": {"a": 13.645, "b": 7.841, "c": 6.792, "beta": 105.46}, "sites": [["Cs", "4i", 0.356, 0, 0.2193], ["Tc", "2a", 0, 0, 0], ["I", "8j", 0.111, 0.2457, 0.2531], ["Br", "4i", 0.1275, 0, 0.7926]], "relaxed_in": "r²SCAN+rVV10", "starting_structure": "a calculated one from the Alexandria database"}, "ground_state": {"method": "r²SCAN+rVV10", "program": "dft", "energy_above_hull_meV_per_atom": 39, "band_gap_eV": 1.2, "band_gap_with_spin_orbit_eV": 1.12, "magnetic_order": "antiferromagnetic"}, "notes_on_the_results": {"notes": ["HSE06 with spin–orbit coupling isn't set up here for magnets. The change that the coupling makes in r²SCAN+rVV10 would leave a gap of 1.78 eV, but what it does to this partly filled shell there needn't hold in HSE06."]}, "run_times": {"this_property": ["HSE06 single point with band energies (18 atoms, 12 k-points, bands at 8 k-points, spin-polarised): 1.8 min on 32 vCPUs (Intel Xeon)."]}}